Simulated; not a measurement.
{"formula": "BaPt6B4", "space_group": "P-3m1", "property": "optical response and colour of a metal", "method": {"name": "r²SCAN", "program": "dft", "known_error": "In our tests on 21 metals, its reflectance near 633 nm missed the measured one by 4 percentage points in the median, but by 19 to 28 in copper, TiN and AuAl₂, and in an earlier test by 38 in VN."}, "notes": ["The spectrum is that of independent particles, without local fields or spin–orbit coupling. The free electrons' damping isn't calculated, but taken as 0.1 eV. The transitions between bands are smeared by 0.1 eV, and their lifetimes, which would smooth peaks and dips, are left out.", "A reflectance is a flat surface's at normal incidence, and the colour is that of its mirror reflection in daylight. They and ε are means over polarisations. The film is free-standing and has that mean ε, and the sunlight is AM1.5G. The sphere is far smaller than the wavelength, and a value for a range is a mean over photon energy. The dip is the lowest clear local minimum from 390 to 750 nm, and its place is only rough.", "The lowest plasmon is taken as the first energy at which ε₁ rises through zero with an ε₂ under 2, or under 5 if that zero is sharp. The strongest peak of energy loss can lie far higher. Over 8 eV ε₁ often grazes zero, so the plasmon can be many eV wide, and another zero could have counted. Its energy hasn't been tested against measurement."], "values": {"unscreened_plasma_energy_of_free_electrons_eV": 4.25, "least_unscreened_plasma_energy_over_polarisations_eV": 3.97, "polarisation_of_plasmon_and_onset": "along c", "lowest_plasmon_eV": 14.8, "interband_onset_eV": null, "reflectance_percent": {"450 nm": 37, "550 nm": 47, "633 nm": 49, "650 nm": 47}, "permittivity_at_633_nm": {"ε1": 2.2, "ε2": 21}, "dip_in_reflectance": {"wavelength_nm": 390, "reflectance_percent": 33}, "interband_ε2": {"0.5 eV": 15, "0.75 eV": 7.0, "1 eV": 7.9, "1.25 eV": 9.9, "1.5 eV": 14, "2 eV": 20, "3 eV": 7.5, "5 eV": 8.4}, "colour_CIELAB": {"L*": 74, "a*": -2, "b*": 10, "C*": 11}, "sunlight_absorbed_by_an_opaque_piece_percent": 50, "daylight_through_a_10_nm_film_percent": 32, "width_of_hyperbolic_range_eV": 0.04, "absorption_of_a_small_sphere_in_water_um2_per_um3": {"400 to 700 nm": 18, "700 to 1350 nm": 9.0}, "mean_interband_ε2_from_800_to_2500_nm": 9.7}, "structure": {"cell": {"a": 6.221, "c": 5.257}, "sites": [["Ba", "1a", 0, 0, 0], ["Pt", "6i", 0.4815, 0.5185, 0.2515], ["B", "2d", "1/3", "2/3", 0.575], ["B", "2d", "1/3", "2/3", 0.923]], "relaxed_in": "r²SCAN", "starting_structure": "a calculated one from the Materials Project"}, "ground_state": {"method": "r²SCAN", "program": "dft", "energy_above_hull_meV_per_atom": 4, "magnetic_order": "none"}, "notes_on_the_results": {"notes": ["The free electrons' plasma energy is 4.25 eV (4.0 across c and 4.8 along c). The plasmon is given for light polarised along c, where the crystal conducts best. That polarisation's ε₁ first rises through zero at 1.64 eV, but with an ε₂ of 3.3 that is too damped to count as a plasmon. With such a loss a zero counts only if its width is under a fifth of its energy, and this one's width is 0.34 eV. The lowest zero that is sharp, or has little loss, is the plasmon at 14.80 eV.", "Up to 8 eV, the mean ε₂ of the transitions between bands has local peaks of 21 at 1.9 eV and 9.9 at 3.6 eV. For light polarised along c, the ε₂ of the transitions between bands is already over 1 at 0.3 eV, the lowest energy that is looked at, so no onset is given. A clear window, in which it stays under 1 just above the plasmon, is looked for only where the plasmon lies under 5 eV.", "At 633 nm, by axis, ε is 0.74 + 29i across c and 5.2 + 6.5i along c. Depending on the polarisation, it reflects 59% across c and 28% along c, a contrast of 31 points.", "Between 0.5 and 5 eV, a small sphere of it in water absorbs with its most prominent peak at 1.48 eV, where its cross-section for each volume is 20 μm² per μm³ and ε is −3.4 + 3.1i for the polarisation that absorbs most. By 5 eV that cross-section has risen further, to 46. The sphere's plasmon needs ε₁ near −3.5 and a small ε₂.", "From 1.97 eV to 2.79 eV, ε₁ is negative for one polarisation and positive for another, and that is the widest of several such stretches. But to count as hyperbolic it has to be larger in size than ε₂ in both, and no such range is 0.05 eV wide. Within that stretch it comes nearest at 2.32 eV, where ε is −4.2 + 14i across c and 5.6 + 6.6i along c."]}, "run_times": {"this_property": ["r²SCAN single point with independent-particle optics (11 atoms, 384 k-points, 155 bands, k·p interpolation between the k-points): 2.0 min on 4 vCPUs (AMD EPYC)."]}}